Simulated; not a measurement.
{"formula": "La4Cu6MnS10", "space_group": "P-1", "property": "magnetocrystalline anisotropy and orbital moments", "method": {"name": "r²SCAN with spin–orbit coupling, in the projected form, by second variation", "program": "dft", "known_error": "On insulators with first-row d³ or high-spin d⁵ ions in our tests, it missed the measured anisotropy by up to 0.35 meV per magnetic atom. On eight of those in the DFT code, second variation missed by up to 0.13 meV, which was half of that crystal's measured value, and gave the wrong sign for one with a tiny anisotropy. r²SCAN has no unique form for spins that can tilt. On 60 random magnets with small cells, in the DFT code but with older PAW data and coarser k-meshes, the spin–orbit part in its multicollinear form, which we trust less, differed from the projected form's by a median of 21%, and had the other sign for 6. In the projected form, second variation came within 10% of self-consistent runs for 56 of the 58 of those that had both."}, "notes": ["The anisotropy is for 0 K, and includes the dipolar energy. We haven't tested the orbital moments against measurements.", "The remaining notes are on the crystal's structure and ground state.", "r²SCAN can choose the wrong magnetic order, or give one to a crystal that really has none."], "caution": "Some of these results are doubtful; see the notes after them.", "values": {"anisotropy_constant_MJ_per_m3": 0.033, "anisotropy_energy_meV_per_magnetic_atom": 0.084, "easy_axis": "[−0.43 1 0.30]", "hard_axis": "[1 0.36 −0.25]", "direction_is_clear_of_the_known_error": false, "orbital_moments_μB": {"spins along [−0.43 1 0.30]": {"Mn": 0.005}, "spins along [0.20 −0.38 1]": {"Mn": 0.004}}}, "structure": {"cell": {"a": 6.604, "b": 7.301, "c": 8.822, "alpha": 83.56, "beta": 74.3, "gamma": 89.86}, "sites": [["La", "2i", 0.2234, 0.426, 0.6722], ["La", "2i", 0.4421, 0.0899, 0.2523], ["Cu", "2i", 0.057, 0.8391, 0.5492], ["Cu", "2i", 0.1671, 0.4041, 0.0734], ["Cu", "2i", 0.2764, 0.7039, 0.1543], ["Mn", "1a", 0, 0, 0], ["S", "2i", 0.0293, 0.9142, 0.283], ["S", "2i", 0.1802, 0.4069, 0.3315], ["S", "2i", 0.1804, 0.6924, 0.9187], ["S", "2i", 0.372, 0.2056, 0.9258], ["S", "2i", 0.41, 0.7707, 0.4997]], "relaxed_in": "r²SCAN", "starting_structure": "a measured one from the Crystallography Open Database"}, "ground_state": {"method": "r²SCAN", "program": "dft", "energy_above_hull_meV_per_atom": 6, "magnetic_order": "antiferromagnetic"}, "notes_on_the_results": {"notes": ["In the calculated order, spins are opposed in all of the Mn–Mn pairs at 6.60 Å and in all at 7.30 Å. The real crystal's pattern can be another.", "Spin–orbit coupling is added to the collinear state by second variation. In r²SCAN the spin moments within atomic spheres are Mn ±4.34 μB. Without spin–orbit coupling, and on a rough k-mesh, the gap is about 1.8 eV.", "The easiest direction comes out as [−0.43 1 0.30]. Spins along [0.20 −0.38 1] cost 0.084 meV per magnetic atom more, and along [1 0.36 −0.25], the hardest, 0.131. The barrier between the first two is K = 0.0331 MJ/m³, to within about 0.0001 from the k-points and their smearing. In our tests on insulators semilocal functionals have missed by as much as this K, so which direction is easiest is in some doubt.", "In meV per magnetic atom, the energy along [0.20 −0.38 1] less that along [−0.43 1 0.30] is made of +0.086 from spin–orbit coupling in second variation and −0.002 from the dipolar fields between the atoms (without a sample's shape). Half the change in each element's spin–orbit energy is La +0.002, Cu +0.039, Mn +0.044, S +0.001. That splits what two elements cause together equally between them, and would add up to the first part if second order were exact.", "Orbital moments are means over a site's atoms, projected on orthogonalised (Löwdin) atomic orbitals, in second variation, and positive where parallel to the atom's spin.", "The dipolar part is summed over the spin density of the run without spin–orbit coupling. It leaves out each atom's field on itself, taking an atom to be all the points that lie nearest to it.", "In its projected form, r²SCAN sees the spin density only along the direction that is being tested, so a tilt of the spins away from that direction has no exchange field.", "The finest k-mesh has 144 points, with a smearing of 0.05 eV. The directions are compared by their free energies at that smearing. The PAW data and the cutoff, of 528 eV, are the defaults of the DFT code.", "The remaining notes are on the crystal's structure and ground state.", "Without a U, the gap in r²SCAN of a compound with moments on an open d shell can be several times too narrow."]}, "run_times": {"this_property": ["r²SCAN single point (42 atoms, 18 k-points, spin-polarised): 19 s on 16 vCPUs (Intel Xeon).", "NumPy and SciPy, dipolar sum over the spin density: 14 s on 16 vCPUs (Intel Xeon).", "r²SCAN single point with force-theorem magnetic anisotropy, continued from the converged state, 2 runs (42 atoms, 18 k-points, spin-polarised): 74 s and 6.3 min (144-point k-mesh for the non-self-consistent bands) on 16 vCPUs (Intel Xeon).", "Together these used 2.2 vCPU-hours."]}}